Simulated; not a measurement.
{"formula": "In5S5Cl", "space_group": "P2_1/m", "property": "effective masses", "method": {"name": "r²SCAN without spin–orbit coupling or phonons, as the bare bands' conductivity masses, averaged over each edge's carriers at 300 K", "program": "The DFT code and BoltzTraP2 26.3.1", "known_error": "In our tests against HSE06 with spin–orbit coupling, r²SCAN's mean masses were 8% off for the electrons of 12 semiconductors and 13% off for the holes of nine, which were mostly too light."}, "notes": ["A carrier's mass is the harmonic mean over directions.", "The distance to the next band is the least at one k-point, among the states within 0.1 eV of the edge.", "Coordinates of k are in the reciprocal axes of the conventional cell.", "The remaining notes are on the crystal's structure and ground state.", "The gap in r²SCAN is typically 20 to 30% too narrow, by our tests."], "structure": {"cell": {"a": 8.979, "b": 3.932, "c": 15.253, "beta": 93.8}, "sites": [["In", "2e", 0.0429, 0.25, 0.1445], ["In", "2e", 0.1365, 0.25, 0.5635], ["In", "2e", 0.3665, 0.25, 0.3428], ["In", "2e", 0.6569, 0.25, 0.9457], ["In", "2e", 0.7622, 0.25, 0.2089], ["S", "2e", 0.0344, 0.25, 0.4005], ["S", "2e", 0.1665, 0.25, 1.0008], ["S", "2e", 0.3175, 0.25, 0.6998], ["S", "2e", 0.5348, 0.25, 0.0991], ["S", "2e", 0.791, 0.25, 0.7977], ["Cl", "2e", 0.673, 0.25, 0.4925]], "relaxed_in": "r²SCAN", "starting_structure": "a measured one from the Crystallography Open Database"}, "values": {"electron_mass_mₑ": 0.56, "electron_masses_by_direction_mₑ": {"along b": 0.35, "at 26° from [10−1]": 0.62, "at 3° from [101]": 1.1}, "electron_density_of_states_mass_mₑ": 0.9, "effective_density_of_conduction_states_at_300_K_per_cm3": 2.2e+19, "conduction_bottom_at": "near k = (0.3, 0, −0.3)", "distance_to_the_next_conduction_band_eV": 0.06, "hole_mass_mₑ": 1.3, "hole_masses_by_direction_mₑ": {"along b": 0.7, "along a": 1.9, "normal to the ab plane": 2.6}, "hole_density_of_states_mass_mₑ": 1.8, "effective_density_of_valence_states_at_300_K_per_cm3": 5.8e+19, "valence_top_at": "near k = (0.16, 0, 0.15)", "distance_to_the_next_valence_band_eV": 0.23}, "ground_state": {"method": "r²SCAN", "program": "dft", "energy_above_hull_meV_per_atom": 7, "magnetic_order": "none"}, "run_times": {"this_property": ["r²SCAN single point with band energies, 6 runs (22 atoms, 20 k-points): from 18 s (bands at 39 k-points) to 58 s (bands at 320 k-points) on 16 vCPUs (AMD EPYC), summing to 3.3 min.", "r²SCAN single point with band energies (22 atoms, 20 k-points, bands at 2 k-points): 15 s on 4 vCPUs (AMD EPYC).", "BoltzTraP2, band interpolation and Boltzmann transport (22 atoms, 6 bands, 473 irreducible k-points): 23 s on 4 vCPUs (AMD EPYC).", "Together these used 55 vCPU-minutes."]}}